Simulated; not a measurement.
{"formula": "ThCoBi", "space_group": "F-43m", "property": "band gap", "method": {"name": "HSE06, without phonons or spin–orbit coupling, but for the values that name the coupling", "program": "dft", "known_error": "In our tests on eight compounds of Cr, Fe, Co or Ni without moments, HSE06's gap was always wider than the measured one, by 0.5 to 2.3 eV, about as much as it lay above plain r²SCAN's."}, "notes": ["HSE06's band edges were sought on its k-mesh, at points where the ground state's bands lie at or near their edges, and where its own levels pointed to a narrower gap. So a place that symmetry doesn't fix is usually taken from those bands, and is only rough.", "The change that spin–orbit coupling makes to the gap is from HSE06 made self-consistent with it.", "Coordinates of k are in the reciprocal axes of the conventional cell.", "The remaining notes are on the crystal's structure and ground state.", "r²SCAN puts the magnetic metals Cr, Fe and Co too low in energy beside many of their compounds, so one that has been made can seem unstable, most of all where that element is among its competing phases."], "values": {"band_gap_eV": 1.08, "gap_type": "indirect", "valence_top_at": "L", "conduction_bottom_at": "near k = (0.5, 0, 0)", "least_direct_gap_eV": 1.63, "least_direct_gap_at": "Γ", "band_gap_with_spin_orbit_eV": 0.97, "least_direct_gap_with_spin_orbit_eV": 1.23}, "structure": {"cell": {"a": 6.599}, "sites": [["Th", "4a", 0, 0, 0], ["Co", "4c", 0.25, 0.25, 0.25], ["Bi", "4b", 0.5, 0.5, 0.5]], "relaxed_in": "r²SCAN", "starting_structure": "a calculated one from the Alexandria database"}, "ground_state": {"method": "r²SCAN", "program": "dft", "energy_above_hull_meV_per_atom": 61, "band_gap_eV": 0.74, "band_gap_with_spin_orbit_eV": 0.65, "magnetic_order": "none"}, "notes_on_the_results": {"notes": ["The coupling changes the ground state's gap by at most a third, and on average narrows its direct gaps by under a third of the least one, so the bands are taken not to be inverted by it."]}, "run_times": {"this_property": ["HSE06 single point with band energies (3 atoms, 6×6×6 k-mesh, bands at 4 k-points): 10 s on 16 vCPUs (Intel Xeon).", "HSE06+SOC single point with band energies (3 atoms, 6×6×6 k-mesh, bands at 2 k-points): 1.7 min on 16 vCPUs (Intel Xeon).", "Together these used 30 vCPU-minutes."]}}